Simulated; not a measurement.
{"formula": "Sc2Au2Al", "space_group": "P4/mbm", "property": "electric field gradients and quadrupole couplings", "method": {"name": "r²SCAN", "program": "dft", "known_error": "These runs use's own PAW data, which differ from the ground state's."}, "notes": ["The gradients are for atoms at rest. Vzz is the tensor's principal value of largest size. A coupling is the size of eQVzz/h, for the isotope's tabulated quadrupole moment Q (Stone, IAEA, INDC(NDS)-0833, 2021).", "Spin–orbit coupling is left out, which can move the gradients at and beside Au. In our tests it moved some heavy elements' by next to nothing, and Bi's in Bi₂Se₃ by over half."], "caution": "Some of these results are doubtful; see the notes after them.", "structure": {"cell": {"a": 7.401, "c": 3.544}, "sites": [["Sc", "4g", 0.1665, 0.6665, 0], ["Au", "4h", 0.3647, 0.8647, 0.5], ["Al", "2b", 0, 0, 0.5]], "relaxed_in": "r²SCAN", "starting_structure": "a calculated one from the Alexandria database"}, "values": {"sites": {"Sc": {"Vzz_1e21_V_per_m2": 2.74, "asymmetry": 0.64, "isotope": "45Sc", "quadrupole_coupling_size_MHz": 14.6, "highest_NQR_line_MHz": 2.98}, "Au": {"Vzz_1e21_V_per_m2": 19.9, "asymmetry": 0.55, "Vzz_axis": "along c", "isotope": "197Au", "quadrupole_coupling_size_MHz": 263, "highest_NQR_line_MHz": 138}, "Al": {"Vzz_1e21_V_per_m2": 1.66, "asymmetry": 0.0, "isotope": "27Al", "quadrupole_coupling_size_MHz": 5.88, "highest_NQR_line_MHz": 1.76}}}, "ground_state": {"method": "r²SCAN", "program": "dft", "energy_above_hull_meV_per_atom": 74, "magnetic_order": "none"}, "notes_on_the_results": {"notes": ["By Löwdin's projections in the DFT code, Au's d orbitals hold 9.56 electrons, and dxy + dx²−y² − (dxz + dyz)/2 − dz² is −0.01, with z along the axis of Vzz. These counts move charge from anions to cations, so they compare only between sites with like neighbours, and to about 0.03 electron. A positive imbalance makes Vzz more positive, but uneven p orbitals, which aren't counted, often outweigh it.", "The gradient at Au is less sure than the known error says. Those of linear gold(I) were 11 to 38% too small, and those of square-planar gold(III) up to 1.9 mm/s off, most of all where the measured one is near zero.", "At Sc and Al, a coarser mesh of k-points may change the gradient by up to a quarter, or by 0.04 × 10²¹ V/m² where it is small."]}, "run_times": {"this_property": ["r²SCAN single point with electric field gradients (10 atoms, 2,106 k-points): 94 s on 4 vCPUs (Intel Xeon).", "r²SCAN single point with electric field gradients on a coarser k-mesh as a check (10 atoms, 980 k-points): 56 s on 4 vCPUs (Intel Xeon).", "r²SCAN single point (10 atoms, 448 k-points): 16 s on 4 vCPUs (AMD EPYC).", "Together these used 11 vCPU-minutes."]}}